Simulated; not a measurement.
{"material": "amorphous SiO₂/largely crystalline HfO₂ with an oxide layer of 50% Dy and 50% Sn", "family": "dipole layers between amorphous silica and largely crystalline hafnia", "design": {"dopant": "Sn", "codopant": "Dy", "share": 50}, "added_cations_1e14_per_cm2": {"Dy": 3.63, "Sn": 3.63}, "method": "Learned potentials made this structure. NEP89 quenched the two films, and PET-MAD relaxed them, and then, with every mass set to 25 u, melted the middle of the stack at 5000 K, held it at 3200 K for 4.5 ps, cooled it to 1400 K in 9 ps and then to 100 K, and relaxed it. r²SCAN in our DFT code at 500 eV (PAW, Γ point, dipole correction) then relaxed it for up to 12 steps, towards 0.12 eV/Å. Atoms tagged 0 stayed where the potentials put them, and those tagged 2 moved as one body. The undoped stacks' and crystalline oxides' values were calculated beforehand in our DFT code, with the same PAW files. A threshold shift is the vacuum step of a blank, which is the same stack with a layer of HfO₂, less this stack's. The learned potential is poor for open 4f shells, so it melted Y in place of Dy, and only the DFT relaxation tells the two apart. There Dy is trivalent, with its 4f electrons held in the core, so their levels are left out of the gap.", "check_against_measurements": "This method missed its check: for six elements, differences between mean shifts were 0.32 V off, where 0.25 was allowed and predicting no change gives 0.44. That supports a large change's direction, and not its size. The other quantities are unchecked. Measured with Dy alone, in other stacks: about −0.25 V from a 1 nm cap, of which an unknown share reached the interface (Van Elshocht et al., Journal of Vacuum Science and Technology B 27, 209, 2009). No measured shift was compared for Sn.", "limits": "There is no silicon channel, gate metal or fixed charge, and the layer was put at the interface by hand. The potentials have no explicit long-range electrostatics. PET-MAD's energies favour large dipoles more than r²SCAN's do, so it probably exaggerates differences between layers. The slab's free faces can set its gap. The melt's height is fixed by an assumed volume for each oxide, which the added thickness mostly repeats.", "note": "This is one small glass. Its step scatters from glass to glass by 0.6 to 1.2 V, depending on the layer, so only the mean of many is a prediction. A state's shares are as our DFT code divides it among the atoms, and another division would give other shares.", "caution": "Some of these results are doubtful; see the notes after them.", "zero_of_the_shifts": "The blank only adds HfO₂ to HfO₂, which should shift nothing, yet its vacuum step lies 0.26 ± 0.05 V from that of the stack with no layer, for an unknown cause. So the zero of these shifts is unsure by about that much, and those from the blank were mostly more negative than the measured ones. This layer's mean shift is negative from the blank and positive from the stack with no layer, so the calculation doesn't show which way it moves a threshold.", "threshold_shift_of_all_cells_V": {"mean": -0.231, "standard_error": 0.069, "cells": 121, "mean_from_the_stack_with_no_layer": 0.03}, "r2SCAN": {"vacuum_step_hafnia_less_silica_eV": -1.773, "slab_gap_eV": 3.055, "highest_filled_state_shares": {"O": 0.96, "Si": 0.02, "Hf": 0.0, "Dy": 0.01, "Sn": 0.0}, "lowest_empty_state_shares": {"O": 0.59, "Si": 0.02, "Hf": 0.06, "Dy": 0.04, "Sn": 0.29}, "threshold_shift_V": 0.671, "largest_force_left_eV_per_angstrom": 0.053, "dopants": {"Dy": {"effective_coordination_number": 4.71, "oxygen_bond_angstrom": 2.235, "share_of_its_oxygens_on_Si": 0.28, "share_of_its_oxygens_on_Hf": 0.61}, "Sn": {"effective_coordination_number": 4.67, "oxygen_bond_angstrom": 2.003, "share_of_its_oxygens_on_Si": 0.53, "share_of_its_oxygens_on_Hf": 0.29}}, "Si_O_Si_bridges": 41, "oxygens_on_one_Si": 14, "O_O_bonds": 0}, "structure_from_the_learned_potentials": {"cell_angstrom": [10.5, 10.5, 29.0], "elements": "O Si O Si O O Si Si O Si O Si O O O O Si O O O O Si Si O O O Si O O O O O Si O O O O Si O O O O Si O O Si Si Si O O O Si O O Si O O O O O O Si Si O O O O O Si Si Si Si O O O O O Hf O Hf O Hf O O O O Hf O O O Hf O O O Hf Hf O O O O O Hf O O O Hf O O O O O Hf Hf Hf Hf Hf Hf O O Hf O O O O Hf Hf O Hf O O Hf O Hf O O O O Hf Hf Hf O O O O O O Dy O O O Sn O O O O O O O O Sn Dy Dy Sn Sn O Dy", "tags": "1100011110000011101010000110011010101000100101000000110010011111111111001212111211112212122112111112212212221221121221222122121222221111221212111111111111111111111111", "positions_angstrom": [[2.474, 1.845, 12.354], [6.823, 3.562, 10.778], [5.775, 4.204, 5.566], [0.482, 7.724, 6.21], [7.397, 4.171, 7.576], [2.928, 3.581, 9.942], [5.725, 9.833, 11.03], [3.301, 0.424, 11.974], [6.653, 6.821, 13.782], [7.151, 4.893, 6.129], [1.87, 5.605, 8.445], [2.647, 4.184, 8.455], [4.549, 8.046, 6.468], [10.038, 4.964, 7.441], [9.546, 5.132, 12.486], [7.249, 4.967, 10.071], [6.566, 6.402, 9.722], [0.224, 9.252, 5.665], [7.695, 7.543, 9.458], [6.677, 8.81, 7.58], [6.73, 2.48, 9.592], [1.114, 0.074, 6.118], [10.056, 5.0, 5.81], [2.691, 8.866, 8.371], [0.391, 0.531, 7.486], [9.052, 4.283, 16.036], [3.688, 3.376, 15.286], [0.072, 7.45, 7.785], [1.223, 1.496, 5.337], [10.115, 6.007, 9.959], [10.411, 2.318, 12.102], [8.544, 4.627, 5.305], [3.091, 8.877, 9.978], [0.797, 4.043, 5.329], [0.734, 2.785, 14.467], [3.434, 2.932, 5.621], [6.291, 8.989, 12.318], [5.918, 7.465, 7.099], [4.088, 4.281, 7.72], [10.306, 6.548, 5.327], [3.316, 10.075, 13.321], [8.363, 1.619, 7.671], [0.286, 5.98, 8.466], [8.058, 2.862, 11.625], [2.669, 10.062, 6.171], [6.842, 7.399, 12.309], [9.507, 0.617, 8.293], [7.537, 9.067, 8.926], [5.611, 6.534, 8.391], [2.092, 7.518, 6.158], [8.942, 9.605, 8.398], [4.738, 3.371, 6.524], [6.959, 10.121, 10.016], [9.615, 1.232, 9.84], [7.131, 2.637, 8.061], [1.788, 3.089, 7.583], [8.39, 7.33, 11.83], [5.706, 2.26, 7.294], [6.842, 6.506, 6.162], [2.212, 5.342, 11.948], [4.714, 9.012, 10.054], [9.131, 1.624, 11.328], [1.988, 6.914, 12.285], [5.868, 6.738, 11.157], [2.359, 7.162, 13.837], [2.72, 7.685, 10.996], [4.874, 0.646, 11.539], [2.529, 10.251, 10.716], [1.006, 1.823, 13.179], [9.722, 6.404, 11.539], [1.808, 2.898, 5.945], [3.081, 8.616, 6.805], [0.472, 0.134, 18.081], [2.12, 9.075, 23.69], [5.71, 2.814, 19.817], [5.62, 9.073, 23.686], [7.002, 8.306, 17.577], [0.431, 6.835, 19.413], [4.293, 8.35, 15.493], [3.87, 2.676, 23.253], [3.898, 3.07, 18.148], [3.857, 1.681, 19.611], [8.395, 9.176, 15.2], [1.168, 7.764, 17.561], [3.873, 4.145, 21.862], [7.372, 4.144, 21.871], [5.548, 4.27, 18.381], [2.128, 6.632, 23.635], [2.738, 4.459, 16.091], [0.369, 4.148, 21.874], [7.369, 2.671, 23.257], [9.214, 7.99, 19.109], [5.688, 0.281, 20.031], [9.119, 6.631, 23.642], [3.873, 6.916, 19.606], [0.387, 1.581, 19.533], [3.908, 0.295, 18.118], [9.205, 2.807, 19.292], [2.18, 5.511, 19.951], [2.123, 3.824, 23.682], [7.374, 1.419, 21.671], [2.187, 9.433, 18.368], [3.878, 6.674, 21.676], [0.362, 1.422, 21.676], [3.075, 1.811, 15.438], [5.622, 5.263, 22.159], [0.367, 9.394, 21.877], [7.373, 6.672, 21.68], [7.277, 5.55, 18.032], [3.868, 9.394, 21.87], [9.118, 3.823, 23.69], [8.991, 4.382, 17.953], [2.194, 4.205, 18.277], [3.871, 7.925, 23.263], [0.997, 1.317, 16.154], [0.37, 7.927, 23.27], [9.12, 5.264, 22.166], [2.14, 0.274, 20.024], [5.621, 1.38, 23.623], [7.37, 7.924, 23.267], [3.869, 1.419, 21.671], [9.053, 0.351, 19.973], [7.372, 9.391, 21.872], [5.621, 6.63, 23.636], [5.552, 9.51, 18.445], [0.368, 2.676, 23.26], [5.241, 3.302, 15.938], [5.621, 0.007, 22.153], [0.372, 6.674, 21.685], [9.118, 9.075, 23.695], [2.118, 0.011, 22.159], [5.617, 3.822, 23.683], [7.472, 6.944, 19.493], [2.083, 8.054, 19.903], [7.153, 0.477, 17.836], [9.079, 5.595, 19.976], [2.118, 1.384, 23.627], [9.118, 0.011, 22.16], [7.45, 1.667, 19.547], [2.123, 5.264, 22.16], [2.071, 10.03, 16.24], [9.116, 1.381, 23.634], [7.805, 1.914, 14.511], [3.796, 3.792, 13.751], [7.183, 2.998, 17.736], [2.06, 2.804, 19.833], [2.679, 6.906, 15.911], [0.37, 5.254, 18.088], [8.688, 0.344, 12.226], [3.909, 5.641, 18.002], [6.655, 1.834, 16.145], [9.596, 0.797, 16.062], [0.435, 7.334, 12.07], [5.714, 8.056, 19.843], [0.916, 2.642, 17.618], [5.686, 0.112, 15.642], [0.588, 0.391, 13.846], [3.909, 8.3, 18.076], [5.481, 3.717, 11.621], [3.75, 10.282, 15.222], [8.985, 9.604, 17.54], [6.456, 8.213, 15.357], [3.534, 3.946, 11.797], [9.011, 0.22, 14.18], [5.574, 5.509, 20.009], [9.191, 3.782, 13.994]]}, "structure_after_r2SCAN": {"cell_angstrom": [10.5, 10.5, 29.0], "elements": "O Si O Si O O Si Si O Si O Si O O O O Si O O O O Si Si O O O Si O O O O O Si O O O O Si O O O O Si O O Si Si Si O O O Si O O Si O O O O O O Si Si O O O O O Si Si Si Si O O O O O Hf O Hf O Hf O O O O Hf O O O Hf O O O Hf Hf O O O O O Hf O O O Hf O O O O O Hf Hf Hf Hf Hf Hf O O Hf O O O O Hf Hf O Hf O O Hf O Hf O O O O Hf Hf Hf O O O O O O Dy O O O Sn O O O O O O O O Sn Dy Dy Sn Sn O Dy", "tags": "1100011110000011101010000110011010101000100101000000110010011111111111001212111211112212122112111112212212221221121221222122121222221111221212111111111111111111111111", "positions_angstrom": [[2.616, 1.97, 12.214], [6.899, 3.606, 10.738], [5.775, 4.204, 5.566], [0.482, 7.724, 6.21], [7.397, 4.171, 7.576], [2.942, 3.58, 9.928], [5.776, 9.876, 11.008], [3.408, 0.537, 11.845], [6.789, 6.842, 13.724], [7.151, 4.893, 6.129], [1.87, 5.605, 8.445], [2.647, 4.184, 8.455], [4.549, 8.046, 6.468], [10.038, 4.964, 7.441], [9.552, 5.267, 12.414], [7.325, 5.0, 10.027], [6.597, 6.408, 9.695], [0.224, 9.252, 5.665], [7.72, 7.541, 9.424], [6.677, 8.81, 7.58], [6.769, 2.488, 9.596], [1.114, 0.074, 6.118], [10.056, 5.0, 5.81], [2.691, 8.866, 8.371], [0.391, 0.531, 7.486], [9.338, 4.561, 15.824], [3.903, 3.508, 15.131], [0.072, 7.45, 7.785], [1.223, 1.496, 5.337], [10.13, 6.052, 9.944], [10.515, 2.427, 11.988], [8.544, 4.627, 5.305], [3.143, 8.94, 9.94], [0.797, 4.043, 5.329], [0.958, 2.911, 14.297], [3.434, 2.932, 5.621], [6.322, 9.027, 12.304], [5.918, 7.465, 7.099], [4.088, 4.281, 7.72], [10.306, 6.548, 5.327], [3.416, 10.179, 13.183], [8.363, 1.619, 7.671], [0.286, 5.98, 8.466], [8.152, 2.937, 11.571], [2.669, 10.062, 6.171], [6.905, 7.447, 12.258], [9.507, 0.617, 8.293], [7.537, 9.067, 8.926], [5.611, 6.534, 8.391], [2.092, 7.518, 6.158], [8.942, 9.605, 8.398], [4.738, 3.371, 6.524], [7.02, 10.139, 10.014], [9.691, 1.288, 9.788], [7.131, 2.637, 8.061], [1.788, 3.089, 7.583], [8.448, 7.485, 11.765], [5.706, 2.26, 7.294], [6.842, 6.506, 6.162], [2.234, 5.414, 11.875], [4.767, 9.057, 10.034], [9.218, 1.71, 11.257], [2.04, 6.994, 12.214], [5.919, 6.758, 11.138], [2.462, 7.258, 13.738], [2.773, 7.753, 10.946], [4.986, 0.739, 11.453], [2.608, 10.347, 10.622], [1.157, 1.936, 13.014], [9.762, 6.534, 11.486], [1.808, 2.898, 5.945], [3.081, 8.616, 6.805], [0.757, 0.333, 17.843], [2.409, 9.315, 23.41], [6.004, 3.055, 19.547], [5.909, 9.313, 23.406], [7.291, 8.501, 17.426], [0.708, 7.05, 19.16], [4.548, 8.469, 15.25], [4.16, 2.915, 22.972], [4.171, 3.3, 17.917], [4.136, 1.908, 19.347], [8.63, 9.3, 15.086], [1.429, 7.958, 17.359], [4.162, 4.385, 21.581], [7.661, 4.384, 21.59], [5.828, 4.494, 18.101], [2.418, 6.872, 23.354], [2.952, 4.591, 15.914], [0.659, 4.388, 21.593], [7.659, 2.911, 22.976], [9.501, 8.207, 18.906], [5.963, 0.524, 19.763], [9.409, 6.871, 23.361], [4.156, 7.132, 19.334], [0.663, 1.805, 19.269], [4.178, 0.52, 17.856], [9.481, 3.03, 19.053], [2.481, 5.736, 19.677], [2.413, 4.063, 23.402], [7.663, 1.658, 21.39], [2.461, 9.642, 18.148], [4.168, 6.913, 21.396], [0.652, 1.662, 21.395], [3.323, 1.938, 15.26], [5.912, 5.502, 21.878], [0.657, 9.633, 21.596], [7.662, 6.911, 21.399], [7.542, 5.779, 17.757], [4.158, 9.633, 21.589], [9.407, 4.062, 23.41], [9.26, 4.617, 17.728], [2.445, 4.4, 18.03], [4.161, 8.164, 22.983], [1.254, 1.458, 15.953], [0.659, 8.166, 22.99], [9.409, 5.503, 21.886], [2.427, 0.507, 19.759], [5.91, 1.619, 23.342], [7.659, 8.163, 22.986], [4.158, 1.658, 21.39], [9.321, 0.56, 19.67], [7.661, 9.63, 21.592], [5.911, 6.869, 23.356], [5.816, 9.736, 18.211], [0.658, 2.915, 22.98], [5.474, 3.465, 15.733], [5.91, 0.247, 21.873], [0.661, 6.914, 21.404], [9.407, 9.314, 23.414], [2.408, 0.25, 21.879], [5.907, 4.061, 23.403], [7.727, 7.176, 19.226], [2.369, 8.278, 19.67], [7.409, 0.688, 17.594], [9.346, 5.812, 19.694], [2.408, 1.623, 23.347], [9.408, 0.25, 21.88], [7.73, 1.905, 19.286], [2.412, 5.504, 21.88], [2.319, 10.16, 16.028], [9.405, 1.62, 23.353], [7.993, 2.033, 14.349], [3.968, 3.944, 13.611], [7.466, 3.211, 17.47], [2.329, 3.026, 19.588], [2.919, 7.068, 15.778], [0.65, 5.461, 17.841], [8.811, 0.416, 12.138], [4.198, 5.876, 17.702], [6.85, 1.983, 15.956], [9.835, 0.98, 15.877], [0.491, 7.44, 12.013], [5.966, 8.297, 19.616], [1.169, 2.825, 17.384], [5.915, 0.236, 15.488], [0.766, 0.502, 13.671], [4.181, 8.523, 17.819], [5.545, 3.796, 11.537], [3.999, 10.393, 15.028], [9.249, 9.814, 17.377], [6.712, 8.302, 15.232], [3.609, 4.067, 11.705], [9.208, 0.335, 14.057], [5.858, 5.748, 19.724], [9.387, 3.859, 13.869]]}, "notes_on_the_results": {"known_limit": "Where our DFT code holds a lanthanide's 4f shell in the core, it uses pslibrary's PAW files with an added f projector. That projector was set by agreement with VASP, so a repeat in VASP isn't wholly independent. "}, "run_times": ["melt and quench of 2 cells with the learned potential PET-MAD, 64 runs (166 atoms): 2,540 to 7,335 s each on 4 vCPUs (AMD EPYC, Intel Xeon).", "r²SCAN relaxation in our DFT code, 127 runs (166 atoms): 110 to 2,167 s each on 16 vCPUs (AMD EPYC, Intel Xeon).", "HSE06 single point in our DFT code, 3 runs (166 atoms): 571 to 743 s each on 16 vCPUs (AMD EPYC)."]}